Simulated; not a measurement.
{"formula": "BaNiO2", "space_group": "Cmcm", "property": "point defect", "of": {"defect": "Mn on Ni's site"}, "method": {"name": "HSE06 supercell at one k-point, with the atoms held where r²SCAN left them after a search in PBEsol, and corrected for its size", "program": "VASP 6.6.1, with our DFT code for the band gap and the permittivities, and pydefect 0.10.1 for the correction", "known_error": "Twelve levels of V to Ni in five semiconductors, none an oxide or halide, lay 0.2 eV too near the valence band on average and up to 0.75."}, "notes": ["Charges from +3 to −1 were calculated, in a supercell of 48 atoms whose images lie 9.5 Å apart. There, at one mean-value k-point, away from Γ, VASP relaxed 21 defect structures with PBEsol, and then, with r²SCAN, the best at each charge that the defect held. A relaxation stops, often at its first step in the second functional, once it is predicted to gain under 4 meV more in the first or 8 meV in the second, and that gain is counted. One that runs out of steps may have up to 50 meV left. The size correction (after Kumagai and Oba) uses a static permittivity of 11 to 74 by axis.", "Where Mn has a partly filled d or f shell, its levels are less sure, since its structures and spins are r²SCAN's, and a hybrid too can misplace such a shell.", "Only the nearest neighbours are listed, so longer bonds may be left out. The host's Ni may turn high-spin beside a defect, which wasn't sought, so lower states may have been missed.", "In such a compound of Ni, HSE06's gap may be too wide as well as too narrow, and the levels' depths err with it."], "values": {"host_band_gap_eV": 2.68, "stable_charges": [1, 0, -1], "transition_levels": [{"charges": "+1/0", "above_valence_band_eV": 1.13, "below_conduction_band_eV": 1.55}, {"charges": "0/-1", "above_valence_band_eV": 1.91, "below_conduction_band_eV": 0.77}]}, "structure": {"cell": {"a": 5.707, "b": 9.254, "c": 4.75}, "sites": [["Ba", "4c", 0, 0.3449, 0.25], ["Ni", "4a", 0, 0, 0], ["O", "8g", 0.2192, 0.0795, 0.25]], "relaxed_in": "r²SCAN", "starting_structure": "a calculated one from the Materials Project"}, "ground_state": {"method": "r²SCAN", "program": "our DFT code", "energy_above_hull_meV_per_atom": 0, "magnetic_order": "none"}, "notes_on_the_results": {"notes": ["VASP then ran HSE06 on three of the defect's structures and on the perfect cell, with the atoms held. Those are the states that were stable in r²SCAN or might become so, and the hybrid hasn't tested any other charge. The valence-band top is the perfect cell's highest level, moved by r²SCAN's step from its k-point to the true top, and the gap of 2.7 eV is HSE06's by our DFT code.", "As the Fermi level rises through the gap, the defect's charge goes from +1 to 0, then −1. (+1/0) lies 1.13 eV above the valence-band top and 1.55 eV below the conduction-band bottom. (0/−1) lies 1.91 eV above the valence-band top and 0.77 eV below the conduction-band bottom.", "Counting from the valence-band top, the study from r²SCAN's energies, in the same gap, has (+1/0) at 1.26 eV; (0/−1) at 1.92 eV.", "At a charge of +1, with four unpaired electrons and 93% of the atoms' spin on one Mn, it has 4 O at 1.89 Å, where Ni had 4 O at 1.88 Å. At a charge of 0, with five unpaired electrons and 67% of the atoms' spin on one Mn, it has 4 O at 1.88 to 1.92 Å, where Ni had 4 O at 1.88 Å. At a charge of −1, with four unpaired electrons and 70% of the atoms' spin on one Mn, it has 4 O at 1.90 to 1.93 Å, where Ni had 4 O at 1.88 Å.", "The remaining notes are on the crystal's structure and ground state.", "At its size, the gap in r²SCAN is typically 20 to 40% too narrow, by our tests, and can be under half the real one."]}, "run_times": {"this_property": ["Our DFT code, r²SCAN single point (8 atoms, 72 k-points): 6 s on 4 vCPUs (AMD EPYC).", "Our DFT code, HSE06 single point with band energies (8 atoms, 126 k-points, bands at 5 k-points): 72 s on 16 vCPUs (AMD EPYC).", "Our DFT code, r²SCAN single point with band energies (8 atoms, 180 k-points, bands at 4 k-points): 7 s on 4 vCPUs (AMD EPYC).", "Our DFT code, r²SCAN DFPT Γ-point phonons, permittivity and Born charges with their ground state (8 atoms, 216 k-points, further k-points of its own for the field's response): 41 s on 16 vCPUs (AMD EPYC).", "Our DFT code, r²SCAN DFPT Γ-point phonons with their ground state (8 atoms, 756 k-points): 35 s on 16 vCPUs (AMD EPYC).", "pydefect, finite-size charge corrections, 21 runs: 2 to 4 s each on 4 vCPUs, summing to 57 s.", "Its runs, timed or not, include those on the perfect crystal, and the semilocal search for the defect's structures."]}}